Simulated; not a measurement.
{"formula": "La2ScMg5", "space_group": "I4/mmm", "property": "Bader charges", "method": {"name": "r²SCAN, with Bader's analysis of the density", "program": "our DFT code", "known_error": "In our tests on over 100 crystals, our DFT code's and VASP's mean charges of an element differed by 0.01 e in the median, and by about 0.3 e at most, in perchlorates, where our DFT code's match a calculation with all the electrons."}, "notes": ["Sites are numbered by element in the order of the structure's list, and are given only where an element's atoms differ by 0.05 e or more.", "A Bader charge is not an oxidation state: in a salt it's usually smaller, and in an alloy it also counts how the atoms share the space.", "Our own script averages the atoms' charges, and gives any maximum of the density on a bond between two like atoms of a non-metal or metalloid to those atoms.", "Electrons between the atoms, as in an electride, count as an atom's unless the density has a maximum there."], "caution": "The crystal's structure or ground state is in some doubt; see the notes after the results.", "values": {"mean_charges_e": {"La": 0.57, "Sc": 0.7, "Mg": -0.37}, "charges_of_unlike_sites_e": {"Mg1": 0.8, "Mg2": -0.66}, "mean_basin_volumes_Å3": {"La": 31.9, "Sc": 21.3, "Mg": 25.9}}, "structure": {"cell": {"a": 5.083, "c": 16.622}, "sites": [["La", "4e", 0, 0, 0.2586], ["Sc", "2a", 0, 0, 0], ["Mg", "2b", 0, 0, 0.5], ["Mg", "8g", 0, 0.5, 0.1068]], "relaxed_in": "r²SCAN", "starting_structure": "a calculated one from the Alexandria database"}, "ground_state": {"method": "r²SCAN", "program": "our DFT code", "energy_above_hull_meV_per_atom": 69, "magnetic_order": "ferromagnetic", "kind_of_order_is_decided_in_this_method": false}, "notes_on_the_results": {"notes": ["The remaining notes are on the crystal's structure and ground state.", "The magnetic order is undecided, since a rougher run with opposed spins, which are slight within the atomic spheres, ended near or below parallel spins and wasn't followed up. DFT often gives a metal weak moments that the real one lacks, so this one's may not be real."]}, "run_times": {"this_property": ["Our DFT code, r²SCAN single point with Bader charges (8 atoms, 392 k-points, spin-polarised): 30 s on 4 vCPUs (AMD EPYC)."]}}